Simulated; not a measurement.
{"material": "C2/c Y₂SiO₅(20-1) on Im-3m Ta(110)", "what": "A dielectric film's permittivity, and the inverse capacitance of its ideal interface, calculated in r²SCAN+rVV10", "check_against_measurements": "The interface capacitance from this method failed its check against measurements, so it is only an ideal, abrupt interface's and shouldn't be taken for a real device's. On six measured capacitors it did worse than guessing, being about 60 m²/F too low for two of amorphous Al₂O₃, for which sapphire stood in, and from 7 too low to 9 too high for the others. The permittivities were far better than guessing, but also missed the bars that were set beforehand: the static one through a few crystals with soft modes, and the electronic one narrowly.", "cell": {"method": "Both lattices are from r²SCAN+rVV10 in VASP, and the electrode is strained to fit the film. This is the pair's smallest fit, whose faces needn't be those that would grow. The learned potential PET-MAD, with D3's dispersion, relaxed 32 placings and chose the endings and how the two lie. r²SCAN+rVV10 in our DFT code then relaxed the stack to 0.01 eV/Å, within any symmetry that it nearly had, and with the electrode's last 3 Å held where that potential left it. The DFT runs have no spin. It wasn't searched for unstable modes, and nothing tests whether the two would react.", "film": {"bulk_lattice_lengths_A": [14.412, 6.704, 10.377], "atoms": 96, "thickness_between_outer_atoms_A": 21.0, "plane_at_the_interface_before_relaxing": "1 O"}, "electrode": {"bulk_lattice_lengths_A": [3.294, 3.294, 3.294], "atoms": 40, "thickness_between_outer_atoms_A": 9.6, "plane_at_the_interface_before_relaxing": "8 Ta", "strain_in_the_plane": "+1.8% and −4.1%"}, "shortest_distance_across": "2.01 Å, from the electrode's Ta to the film's O"}, "definitions": "The permittivity is along the film's normal. For a film of thickness t, 1/C per area is t/(ε ε₀) plus this one interface's inverse capacitance, and a capacitor's other interface adds its own. t counts from where the film would begin if all its atoms had the density of its middle, and each Å by which that plane is moved into the film adds 11.29/ε m²/F. A negative value only means that the film acts thinner than t. The added oxide thickness is the same quantity in Å of SiO₂. The electrode's imperfect screening is included. A small part of that, the Fermi level's rise within its bands, was worked out from its levels outside the program. Here t counts from 1.32 Å above the electrode's highest atom. Our DFT code's own output counts t from the input's dielectric_boundary, midway between the two sides, and lacks that small part, so it prints another value.", "with_relaxed_ions": {"method": "r²SCAN+rVV10, on 4×3 k-points with 0.15 eV of Gaussian smearing. A charged sheet over the film draws in 3×10¹² electrons per cm², and the values come from a straight line through the potential's change in the film. The ions relax in its field, at 0 K, with the film free along its normal and in shear but clamped in its plane. Constant forces cancel those that the first relaxation left.", "program": "Our DFT code (PAW, 500 eV)", "known_error": "The permittivity was a median of 4% from measurements at room temperature, on 39 crystals, but four of the five measured above 30 came out 18 to 110% too high. The inverse capacitance failed its check, and in trials on about 40 stacks a thicker film, a tighter relaxation or an electrode's finer k-mesh moved it by up to 0.8 m²/F, but for one that then fell into another structure.", "warnings": ["Some of these results are doubtful; see the notes after them."], "errors_from_the_lines_bend_and_any_leak_alone": {"permittivity": 0.4, "inverse_capacitance_m2_per_F": 0.4}, "static_permittivity": 11.0, "inverse_interface_capacitance_m2_per_F": 0.0, "added_oxide_thickness_A": 0.0, "notes_on_the_results": {"warnings": ["The gate stack's results may be inaccurate because the permittivity varies by 3.7% near the middle of the film. Use a thicker film of one material."]}}, "with_frozen_ions": {"method": "r²SCAN+rVV10, on 4×3 k-points with 0.15 eV of Gaussian smearing. A charged sheet over the film draws in 3×10¹² electrons per cm², and the values come from a straight line through the potential's change in the film. The ions are frozen.", "program": "Our DFT code (PAW, 500 eV)", "known_error": "The permittivity was 5% too high on average, against 36 measured crystals. This inverse capacitance wasn't compared with measurements. A k-mesh twice as fine moved it by up to 0.3 m²/F on ten electrodes. VASP repeated it within 0.5 on five of the six stacks that had a value in both codes.", "errors_from_the_lines_bend_and_any_leak_alone": {"permittivity": 0.02, "inverse_capacitance_m2_per_F": 0.2}, "electronic_permittivity": 3.35, "inverse_interface_capacitance_m2_per_F": -0.8, "added_oxide_thickness_A": -0.3}, "bulk_crystal": {"method": "The dielectric response of the film's bulk crystal in r²SCAN+rVV10, along the film's normal, at 0 K and in a fixed cell", "program": "our DFT code", "known_error": "Against measurements, the electronic value was 5% too high on average (41 crystals). The static one was a median of 5% off (43), but up to 60% too high where a mode is soft, and over three times too high in rutile.", "warnings": ["Some of these results are doubtful; see the notes after them."], "pressure_at_this_lattice_GPa": -0.3, "static_permittivity": 10.8, "electronic_permittivity": 3.33, "notes_on_the_results": {"warnings": ["The static dielectric tensor may be off by 0.1% because a polar mode is soft. Rerun with .accuracy('high') and without any SCF tolerance, then compare the two tensors."]}}, "structure": {"about": "As relaxed above. The first 96 atoms are the film's.", "cell_in_the_plane_A": [[6.704, 0.0], [-3.352, 8.938]], "symbols": "O O Y O Si Y O O O O Y Si O Y O O O O Y O Si Y O O O O Y Si O Y O O O O Y O Si Y O O O O Y Si O Y O O O O Y O Si Y O O O O Y Si O Y O O O O Y O Si Y O O O O Y Si O Y O O O O Y O Si Y O O O O Y Si O Y O O Ta Ta Ta Ta Ta Ta Ta Ta Ta Ta Ta Ta Ta Ta Ta Ta Ta Ta Ta Ta Ta Ta Ta Ta Ta Ta Ta Ta Ta Ta Ta Ta Ta Ta Ta Ta Ta Ta Ta Ta", "positions_A": "3.05 0.89 37.78; 0.24 5.79 37.26; -1.84 5.23 36.83; -1.89 7.49 36.85; 2.68 1.94 36.64; 0.25 7.96 36.66; 2.41 8.70 36.38; 3.52 3.37 36.77; 3.08 6.12 35.78; 3.35 1.18 35.30; 5.55 1.94 35.76; 3.57 7.69 35.83; 1.15 2.33 36.20; 1.35 4.73 35.72; -0.84 4.13 35.28; 0.59 6.78 34.68; -2.56 8.22 34.41; -0.65 1.84 33.74; 1.66 1.27 33.59; 1.47 3.84 33.52; 0.53 7.18 33.13; -0.79 4.03 33.02; 3.87 4.97 32.93; -0.19 8.61 32.84; 3.32 2.41 32.49; -0.36 6.10 32.28; -2.47 7.17 32.37; 2.73 3.93 32.44; 1.95 7.33 32.33; 5.01 0.89 32.01; 0.59 0.41 31.78; -1.02 2.92 31.11; 2.19 4.34 30.97; 3.87 6.95 30.23; 1.57 6.39 30.10; 5.15 0.02 29.87; -0.73 3.37 29.58; 0.72 0.21 29.60; 2.78 1.18 29.52; -0.08 4.86 29.43; -0.15 7.55 29.06; 0.27 2.31 28.87; 2.34 3.33 28.90; 3.83 0.11 28.90; 4.61 3.50 28.70; -1.84 6.05 28.48; 2.57 5.51 28.31; -2.49 8.08 27.59; 4.23 0.53 27.39; 2.56 3.14 26.72; 4.86 2.59 26.52; -2.09 5.15 26.29; -2.88 8.51 26.09; 2.35 5.33 26.12; 0.28 6.30 26.04; -0.16 1.07 25.94; -0.11 3.75 25.51; 2.77 7.45 25.45; 0.71 8.43 25.38; -0.75 5.25 25.35; -1.56 8.61 25.12; 1.57 2.25 24.95; 3.86 1.69 24.78; 2.25 4.29 24.08; -1.08 5.68 23.83; 0.54 8.27 23.19; -1.74 7.74 22.95; 1.84 1.38 22.76; 2.65 4.74 22.58; 4.10 1.55 22.60; -0.53 2.51 22.54; 3.25 6.25 22.46; 3.25 8.90 21.95; 3.72 3.70 21.94; -0.92 4.64 21.82; 0.50 1.47 21.82; 1.34 4.82 21.59; 1.53 7.40 21.43; -0.76 6.83 21.18; 4.24 0.49 20.64; 0.81 1.95 20.32; -0.68 4.50 19.60; 1.55 3.95 19.42; 1.29 6.48 19.20; 3.87 0.92 19.13; -1.00 6.67 19.00; 3.65 7.70 18.94; 3.18 2.40 19.04; 3.41 5.16 18.60; -0.56 8.80 18.56; 0.76 0.87 18.32; 2.66 6.58 18.33; 5.24 1.11 18.26; 4.93 3.43 18.02; 0.53 3.01 17.63; 2.35 6.86 16.74; 3.98 3.03 6.00; 2.30 3.03 8.23; 3.98 3.02 10.55; 2.28 3.03 12.93; 3.97 3.05 15.05; 2.30 0.80 6.00; 0.63 0.80 8.23; 2.29 0.79 10.60; 0.63 0.79 12.99; 2.33 0.78 15.20; 2.30 5.26 6.00; 0.63 5.27 8.23; 2.30 5.25 10.59; 0.63 5.25 12.93; 2.31 5.23 15.23; 0.62 3.03 6.00; -1.05 3.03 8.23; 0.62 3.03 10.59; -1.03 3.02 12.94; 0.64 3.05 15.63; 5.65 0.80 6.00; 3.98 0.80 8.23; 5.67 0.80 10.59; 3.99 0.77 12.93; 5.63 0.84 15.24; 0.62 7.50 6.00; -1.05 7.50 8.23; 0.63 7.53 10.60; -1.04 7.49 12.98; 0.62 7.45 15.35; -1.05 5.26 6.00; 3.98 5.27 8.23; -1.04 5.27 10.59; 3.97 5.27 12.90; -1.05 5.28 15.18; -2.73 7.50 6.00; 2.30 7.50 8.23; -2.73 7.48 10.60; 2.30 7.49 13.01; -2.70 7.52 15.31"}, "run_times": ["structure search with the learned potential PET-MAD and D3 (136 atoms): 441 s on 16 vCPUs (AMD EPYC).", "r²SCAN+rVV10 relaxation of the stack in our DFT code (136 atoms): 660 s on 16 vCPUs (AMD EPYC).", "r²SCAN+rVV10 gating of the stack with frozen ions in our DFT code (136 atoms): 870 s on 16 vCPUs (AMD EPYC).", "r²SCAN+rVV10 gating of the stack with relaxed ions in our DFT code (136 atoms): 1,448 s on 32 vCPUs (AMD EPYC).", "r²SCAN+rVV10 dielectric response of the bulk crystal in our DFT code (32 atoms): 361 s on 16 vCPUs (AMD EPYC)."]}